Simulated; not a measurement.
{"formula": "LiSi2N3", "space_group": "Cmc2_1", "property": "point defect", "of": {"defect": "interstitial Li"}, "method": {"name": "r²SCAN supercell at one k-point, searched from several starting structures in PBEsol, corrected for its size, and set against HSE06's band edges", "program": "VASP 6.6.1, with our DFT code for the band edges and the permittivity, and pydefect 0.10.1 for the correction"}, "notes": ["Charges from +1 to −3 were calculated, in a supercell of 96 atoms whose images lie 10.6 Å apart. There, at one mean-value k-point, away from Γ, VASP relaxed eleven defect structures with PBEsol, and then, with r²SCAN, the best at each charge that the defect held. A relaxation stops, often at its first step in the second functional, once it is predicted to gain under 4 meV more in the first or 8 meV in the second, and that gain is counted. One that runs out of steps may have up to 50 meV left. The size correction (after Kumagai and Oba) uses a static permittivity of 7.7 to 9.5 by axis.", "Only its likeliest places were calculated, so a lower one may have been missed. Only the nearest neighbours are listed, so longer bonds may be left out. HSE06 often makes so wide a gap too narrow, by a few tenths of an eV or, in the widest, by over 2 eV, so levels may lie further from one edge or both than is given, and one just inside the true gap may be missed. The edges' error also passes into the formation energies of charged states, and of those with a shallow or localised carrier.", "The remaining notes are on the crystal's structure and ground state.", "The gap in r²SCAN is typically 20 to 30% too narrow, by our tests."], "caution": "Some of these results are doubtful; see the notes after them.", "values": {"host_band_gap_eV": 6.51, "stable_charges": [1], "further_charges_may_be_stable": true, "transition_levels": [], "formation_energy_with_fermi_level_at_valence_band_top_eV": {"+1": -1.71}, "formation_energy_with_fermi_level_in_mid_gap_eV": 1.54, "growth_for_these_energies": {"favours_the_defect": "most", "chemical_potentials_from_elements_at_0_K_eV": {"Li": -0.29}, "in_equilibrium_with": ["solid Li₂SiN₂ from our own calculations", "solid Li₅Si₂ (structure by analogy)"]}, "opposite_growth": {"chemical_potentials_from_elements_at_0_K_eV": {"Li": -1.6}, "in_equilibrium_with": ["N₂ gas at 1000 K and 1 bar", "solid Si₃N₄ from the Materials Project"], "adds_to_formation_energy_eV": 1.31}}, "structure": {"cell": {"a": 9.206, "b": 5.286, "c": 4.778}, "sites": [["Li", "4a", 0, 0.159, 0], ["Si", "8b", 0.1658, 0.3366, 0.4875], ["N", "4a", 0, 0.2255, 0.5666], ["N", "8b", 0.1981, 0.3606, 0.126]], "relaxed_in": "r²SCAN", "starting_structure": "a calculated one from the Materials Project"}, "ground_state": {"method": "r²SCAN", "program": "our DFT code", "energy_above_hull_meV_per_atom": 0, "magnetic_order": "none"}, "notes_on_the_results": {"notes": ["Aligned by the mean electrostatic potential, HSE06's valence-band top lies 0.67 eV below r²SCAN's, and its conduction-band bottom 0.09 eV above r²SCAN's, whose gap is 5.75 eV with the supercell's settings. Unless it is said below, a deep level stays put while those edges move, so its depth changes by that edge's shift.", "At a charge of +1, it has 3 N at 1.85 to 2.05 Å and 2 Li at 2.07 to 2.20 Å. At a charge of −1, it has 5 N at 1.96 to 2.27 Å, 2 Li at 2.12 to 2.31 Å and 2 Si at 2.33 to 2.38 Å, and one Si atom has moved 0.8 Å off its site. At a charge of −2, with one unpaired electron and 45% of the atoms' spin on one Si and two N, it has 5 N at 1.91 to 2.26 Å and 1 Li at 2.12 Å, and one Si atom has moved 0.9 Å off its site.", "At a charge of −3 it or the atoms near it can rearrange, but the best such structure that was found misses being stable by 0.13 eV where it comes nearest: it has 5 N at 1.92 to 2.21 Å, 1 Li at 2.04 Å and 1 Si at 2.32 Å.", "From its element at 0 K, whatever else that would form, it costs 0.29 eV less.", "The following capture's numbers are only for information, and aren't settled, since the energy of one of its two charges isn't. At a charge of −2 the defect can capture a hole from the valence-band top, which frees 6.10 eV. The atoms then move, by 1.6 amu^½ Å in mass-weighted distance, and give 1.07 eV to phonons, so the emission peaks at 5.03 eV. Of that relaxation, 0.23 eV is the correction for the cell's size, mostly for the ions' polarisation beyond it. The motion and its forces are only those within the cell. By the forces that set off that motion, the phonons' mean energy is 88 meV, and so the Huang–Rhys factor is 12. That makes the band 0.72 eV wide at half its height in the cold, and 0.75 eV at 300 K. The two states' parabolas cross 5.9 eV up, which is the classical barrier to capture without light. Any error in HSE06's gap passes into these energies.", "At a charge of −1 or −2 the defect has more electrons than its kind usually holds. The extra electrons may be trapped on the host's atoms beside it, and no run shows whether they would be lower if trapped far away.", "These further numbers aren't settled. A state at a charge of 0 isn't counted, since a carrier might trap itself more deeply. If it is counted, then by r²SCAN's own states, at +1, 0, −1, −2 and −3, the metastable (+1/0) lies 0.79 eV below the conduction-band bottom. At a charge of 0 the search for a trapped electron found one that is bound by 1.16 eV, but only 17% of it lies on its leading atom. The distortion that traps the electron costs 2.27 eV, so that its light would peak at 3.08 eV.", "A charge more negative than 0 would be unusual for this defect, and isn't counted. Whether a charge more negative than +1 is stable isn't known, since that turns on an energy that this method can't give.", "These numbers aren't settled, and are only for information. With the Fermi level at the valence-band top, the formation energy came out at 8.85 eV at a charge of −1, 14.95 eV at −2 and 21.58 eV at −3. Counted from the valence-band top, the runs put the level (+1/−1) at 5.28 eV and the level (−1/−2) at 6.10 eV.", "N₂ is taken as no richer than at 1000 K and 1 bar, and all else is at 0 K. With the Fermi level less than 1.71 eV above the valence-band top its energy is below zero, so it would form until it had pushed the Fermi level back."], "on_the_method": {"known_error": "This sort of defect wasn't checked systematically, but donors' levels deeper than 0.1 eV were 0.4 eV from measured ones on average, and anion vacancies' 0.6 eV; formation energies were 0.5 eV off for Schottky and Frenkel pairs, nearly all in halides, and a like calculation of neutral oxygen vacancies was 0.8 eV off."}}, "run_times": {"this_property": ["Our DFT code, r²SCAN single point (12 atoms, 96 k-points): 4 s on 4 vCPUs (Intel Xeon 6975P-C).", "Our DFT code, HSE06 single point with band energies (12 atoms, 48 k-points, bands at 6 k-points): 32 s on 16 vCPUs (AMD EPYC).", "Our DFT code, r²SCAN single point with band energies (12 atoms, 216 k-points, bands at 4 k-points): 13 s on 4 vCPUs (Intel Xeon).", "Our DFT code, r²SCAN DFPT Γ-point phonons, permittivity and Born charges with their ground state (12 atoms, 96 k-points, further k-points of its own for the field's response): 46 s on 4 vCPUs (Intel Xeon 6975P-C).", "pydefect, finite-size charge corrections, 23 runs: 2 to 4 s each on 4 vCPUs, summing to 56 s.", "Its runs, timed or not, include those on the perfect crystal, and any on an element, but not those behind its hull of competing phases."]}}